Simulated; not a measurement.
{"formula": "YHfFe10", "space_group": "Pmmm", "property": "plasma frequency and Fermi velocity", "method": {"name": "r²SCAN", "program": "The DFT code and BoltzTraP2 26.3.1", "known_error": "In our tests on 28 metals, its plasma frequencies missed the measured ones by 13% in the median and were mostly too high, most of all in the magnets Fe and FeSn, at 1.7 and 2.6 times the measured."}, "notes": ["BoltzTraP2 interpolated the bands from 3568 irreducible k-points. The sums over the Fermi surface are at 300 K, without spin–orbit coupling. The plasma frequency is Drude's, unscreened. All electrons are taken to have one mean free path λ, which isn't calculated. Correlations that make electrons heavier are left out.", "These are the figures of the magnetic order that is given, and can change much with that order.", "The remaining notes are on the crystal's structure and ground state.", "r²SCAN puts the magnetic metals Cr, Fe and Co too low in energy beside many of their compounds, so one that has been made can seem unstable, most of all where that element is among its competing phases.", "r²SCAN can give a metal moments that are too large, or that the real one lacks, and can choose the wrong order."], "values": {"plasma_frequency_eV": 3.88, "rms_fermi_velocity_1e5_m_per_s": 3.98, "resistivity_times_mean_free_path_1e-16_ohm_m2": 15.5, "lowest_plasma_frequency_eV": 3.44, "highest_plasma_frequency_eV": 4.22, "resistivity_times_mean_free_path_along_best_axis_1e-16_ohm_m2": 12.8, "resistivity_times_mean_free_path_along_worst_axis_1e-16_ohm_m2": 20.0, "spin_polarisation_of_current_percent": 45}, "structure": {"cell": {"a": 3.971, "b": 4.973, "c": 8.676}, "sites": [["Y", "1a", 0, 0, 0], ["Hf", "1g", 0, 0.5, 0.5], ["Fe", "1d", 0.5, 0, 0.5], ["Fe", "1f", 0.5, 0.5, 0], ["Fe", "2q", 0, 0, 0.3394], ["Fe", "2r", 0, 0.5, 0.1771], ["Fe", "4v", 0.5, 0.2531, 0.2575]], "relaxed_in": "r²SCAN", "starting_structure": "a calculated one from the Alexandria database"}, "ground_state": {"method": "r²SCAN", "program": "dft", "energy_above_hull_meV_per_atom": 73, "magnetic_order": "ferrimagnetic"}, "notes_on_the_results": {"notes": ["The plasma frequency is 4.22 eV along a, 3.93 along b and 3.44 along c, with a root mean square of 3.88.", "The resistivity times λ is 12.8 × 10⁻¹⁶ Ω m² along a, 15.2 along b and 20.0 along c, with a harmonic mean of 15.5.", "The mean plasma frequency is 3.30 eV for the majority spin and 2.03 eV for the minority spin, which add in squares. In these sums the two spins have 0.14 and 0.38 states per eV and atom, with root-mean-square velocities of 6.43 and 2.45 × 10⁵ m/s. With one relaxation time, the current's spin polarisation is 45%, in favour of the majority spin."]}, "run_times": {"this_property": ["r²SCAN single point with band energies, 22 runs (12 atoms, 504 k-points, spin-polarised): from 20 s (bands at 216 k-points) to 94 s (bands at 320 k-points) on 16 vCPUs, summing to 16 min.", "BoltzTraP2, band interpolation and Boltzmann transport, 4 runs (12 atoms): from 10 s (17 bands, 90 irreducible k-points) to 22 s (19 bands, 1,380 irreducible k-points) on 4 vCPUs (AMD EPYC), summing to 55 s.", "BoltzTraP2, band interpolation and Boltzmann transport (12 atoms, 19 bands, 3,568 irreducible k-points): 54 s on 32 vCPUs (Intel Xeon).", "Together these used 4.9 vCPU-hours."]}}